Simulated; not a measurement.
{"formula": "Cu3(C6H4O3N)2(N3)4", "space_group": "P-1", "property": "a calculation that gave no result", "of": {"calculation": "magnetocrystalline anisotropy", "settings": {"functional": "r2SCAN", "self-consistent": false}}, "method": {"name": "magnetocrystalline anisotropy, for the crystal as relaxed in r²SCAN+rVV10", "program": "dft"}, "notes": ["The remaining notes are on the crystal's structure and ground state.", "r²SCAN makes azides too stable beside N₂. So an azide can seem stable though the real one would release energy by giving off N₂.", "Without a U, the gap in r²SCAN+rVV10 of a compound with moments on an open d shell can be several times too narrow.", "r²SCAN+rVV10 can choose the wrong magnetic order, or give one to a crystal that really has none."], "caution": "The crystal's structure or ground state is in some doubt; see the notes after the results.", "structure": {"cell": {"a": 5.18, "b": 10.263, "c": 10.386, "alpha": 115.98, "beta": 102.43, "gamma": 93.64}, "sites": [["Cu", "1a", 0, 0, 0], ["Cu", "2i", 0.4866, 0.8026, 0.9033], ["C", "2i", 0.0583, 0.344, 0.2589], ["C", "2i", 0.031, 0.2593, 0.5378], ["C", "2i", 0.0478, 0.5143, 0.7053], ["C", "2i", 0.0816, 0.6142, 0.4228], ["C", "2i", 0.2709, 0.2623, 0.6307], ["C", "2i", 0.3916, 0.3898, 0.7593], ["O", "2i", 0.1129, 0.7763, 0.7987], ["O", "2i", 0.3045, 0.3519, 0.2933], ["O", "2i", 0.4058, 0.6287, 0.922], ["N", "2i", 0.035, 0.6868, 0.1095], ["N", "2i", 0.0611, 0.2272, 0.9161], ["N", "2i", 0.1684, 0.1349, 0.9392], ["N", "2i", 0.2812, 0.5121, 0.7939], ["N", "2i", 0.371, 0.0249, 0.1181], ["N", "2i", 0.4079, 0.028, 0.2387], ["N", "2i", 0.4441, 0.0258, 0.3501], ["H", "2i", 0.0655, 0.8396, 0.5642], ["H", "2i", 0.2691, 0.6107, 0.491], ["H", "2i", 0.3668, 0.1667, 0.6047], ["H", "2i", 0.4259, 0.5984, 0.1598]], "relaxed_in": "r²SCAN+rVV10", "starting_structure": "a measured one from the Crystallography Open Database"}, "ground_state": {"method": "r²SCAN+rVV10", "program": "dft", "energy_above_hull_meV_per_atom": 440, "magnetic_order": "ferromagnetic", "kind_of_order_is_decided_in_this_method": false}, "notes_on_the_results": {"notes": ["The anisotropy is not settled, since second variation couldn't be solved, and self-consistent runs alone aren't made for an order of so low a symmetry. The finest k-mesh has 32 points, with a smearing of 0.05 eV.", "The remaining notes are on the crystal's structure and ground state.", "Its volume ends 6% smaller than in the measured structure from which it began. The calculation leaves out thermal and zero-point expansion.", "The magnetic order is undecided, since the lowest states are too close to rank with confidence.", "The gap depends on the order: in r²SCAN+rVV10 and on the same k-points, another state, with opposed spins and no net moment, has a gap that is 0.06 eV wider."]}, "run_times": {"this_calculation": ["r²SCAN single point with force-theorem magnetic anisotropy, stopped by an error (43 atoms, 32 k-points, spin-polarised): 2.6 min on 16 vCPUs (Intel Xeon).", "r²SCAN single point (43 atoms, 32 k-points, spin-polarised): 60 s on 16 vCPUs (Intel Xeon).", "pymatgen, Ewald sums of magnetic dipoles: 1 s on 4 vCPUs (AMD EPYC).", "Together these used 57 vCPU-minutes."]}}